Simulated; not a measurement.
{"formula": "Cs2U2PuTe6", "space_group": "C2/m", "property": "electric field gradients and quadrupole couplings", "method": {"name": "r²SCAN+rVV10", "program": "dft", "known_error": "In our tests on 74 crystals, none a known magnet or with a U, 83 quadrupole couplings lay typically 10% from the measured ones, but small ones can be far off, and in four salts with nearly degenerate d orbitals Fe's Mössbauer splittings were mostly 1.6 to 3 times too large."}, "notes": ["The gradients are for atoms at rest. Vzz is the tensor's principal value of largest size. A coupling is the size of eQVzz/h, for the isotope's tabulated quadrupole moment Q (Stone, IAEA, INDC(NDS)-0833, 2021). A site's number counts its element's sites in the structure's order.", "Spin–orbit coupling is left out, which can move the gradients at and beside U, Pu and Te. In our tests it moved some heavy elements' by next to nothing, and Bi's in Bi₂Se₃ by over half.", "The gradients are those of the magnetic state, whose order, uneven filling of the orbitals or slight distortion can give a site a gradient or an asymmetry that the structure's symmetry forbids. Where it makes a site's atoms differ, the largest is given. An NQR line leaves out the hyperfine field of that order, which would split it.", "The remaining notes are on the crystal's structure and ground state.", "A partly filled 5f shell has several states in r²SCAN, and a calculation can end in one that is up to 0.1 eV per atom above the lowest, with another gap and another ranking of the magnetic orders.", "The ground state's moments on uranium and plutonium are the spins alone, without the orbital moments that spin–orbit coupling brings. The real moments on uranium and plutonium, and their order, may be quite different, or they may vanish.", "The ground state's two gaps alone don't show whether spin–orbit coupling has inverted the bands.", "r²SCAN+rVV10 can choose the wrong magnetic order, or give one to a crystal that really has none."], "caution": "Some of these results are doubtful; see the notes after them.", "values": {"sites": {"Cs": {"Vzz_1e21_V_per_m2": -7.76, "asymmetry": 0.08, "Vzz_axis": "at 43° to its shortest bond (to Te)", "isotope": "133Cs", "quadrupole_coupling_size_MHz": 0.643, "highest_NQR_line_MHz": 0.138}, "U": {"Vzz_1e21_V_per_m2": null}, "Pu": {"Vzz_1e21_V_per_m2": null}, "Te1": {"Vzz_1e21_V_per_m2": -2.5, "asymmetry": 0.62}, "Te2": {"Vzz_1e21_V_per_m2": 1.98, "asymmetry": 0.71}}}, "structure": {"cell": {"a": 7.875, "b": 13.448, "c": 9.385, "beta": 105.97}, "sites": [["Cs", "4g", 0, 0.1654, 0], ["U", "4h", 0, 0.3327, 0.5], ["Pu", "2c", 0, 0, 0.5], ["Te", "4i", 0.2763, 0, 0.309], ["Te", "8j", 0.232, 0.1678, 0.6927]], "relaxed_in": "r²SCAN+rVV10", "starting_structure": "a calculated one from the Alexandria database"}, "ground_state": {"method": "r²SCAN+rVV10", "program": "dft", "energy_above_hull_meV_per_atom": 8, "magnetic_order": "ferromagnetic", "kind_of_order_is_decided_in_this_method": false}, "notes_on_the_results": {"notes": ["In 10²¹ V/m², Vzz comes out as −1.09 (asymmetry 0.25) at U and −8.53 (asymmetry 0.96) at Pu. That isn't given as a value, since the f shell may be partly filled, and this calculation can't be relied on for which of its orbitals are filled.", "Where the asymmetry is near 1, Vzz's sign and axis say little.", "The remaining notes are on the crystal's structure and ground state.", "The magnetic order is undecided, since the lowest states are too close to rank with confidence.", "The magnetic order is in doubt, since the runs that ranked the orders may have filled the orbitals differently.", "In r²SCAN+rVV10, a gap as narrow as this crystal's is often half the real one, or less."]}, "run_times": {"this_property": ["r²SCAN+rVV10 single point with electric field gradients (11 atoms, 192 k-points, spin-polarised): 21 min on 16 vCPUs (Intel Xeon)."]}}